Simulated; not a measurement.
{"formula": "Sc2O3", "space_group": "C2/m", "property": "spin–orbit splittings at the band edges", "method": {"name": "r²SCAN with spin–orbit coupling", "program": "dft", "known_error": "In our tests on 11 semiconductors with no atom heavier than tellurium, r²SCAN's split-off energies were typically 5% under the measured ones (in Carrier and Wei, arXiv:cond-mat/0403409), while its gaps are usually too narrow, and its spin splittings have had only one test against measurement (Sakano et al., arXiv:1205.3005)."}, "notes": ["The bands, and so the gap, were made self-consistent with spin–orbit coupling, with no atom moved.", "The crystal has an inversion, which with time reversal keeps every level twofold, so no band's spins are split.", "Coordinates of k are in the reciprocal axes of the conventional cell.", "The remaining notes are on the crystal's structure and ground state.", "The gap in r²SCAN is typically 20 to 30% too narrow, by our tests."], "caution": "The crystal's structure or ground state is in some doubt; see the notes after the results.", "structure": {"cell": {"a": 13.245, "b": 3.192, "c": 7.995, "beta": 100.6}, "sites": [["Sc", "4i", 0.1358, 0, 0.4866], ["Sc", "4i", 0.1918, 0, 0.1366], ["Sc", "4i", 0.4689, 0, 0.184], ["O", "2a", 0, 0, 0], ["O", "4i", 0.033, 0, 0.6586], ["O", "4i", 0.2908, 0, 0.3786], ["O", "4i", 0.3263, 0, 0.0349], ["O", "4i", 0.3741, 0, 0.7206]], "relaxed_in": "r²SCAN", "starting_structure": "a calculated one from the Open Quantum Materials Database"}, "values": {"r²SCAN_gap_without_the_coupling_eV": 4.05, "r²SCAN_gap_with_the_coupling_eV": 4.05, "valence_top_at": "Γ", "conduction_bottom_at": "zone-boundary point k = (1, 0, 0)", "valence_spin_splitting_meV": 0, "valence_spin_splitting_coefficient_α_eV_Å": 0, "conduction_spin_splitting_meV": 0, "conduction_spin_splitting_coefficient_α_eV_Å": 0}, "measured": ["Measured on Sc2O3 (Ia-3): band gap 6.0 eV (approximate).", "Measured on Sc2O3 (cubic, Ia-3): band gap 6.0 eV."], "ground_state": {"method": "r²SCAN", "program": "dft", "energy_above_hull_meV_per_atom": 66, "magnetic_order": "none"}, "notes_on_the_results": {"notes": ["Without the coupling, neither edge is a threefold level that lies clear of the other bands, so no split-off energy is given.", "The remaining notes are on the crystal's structure and ground state.", "The crystal lies 66 meV per atom above another structure of this formula, a measured one (COD 4501808) in space group Ia-3."]}, "run_times": {"this_property": ["r²SCAN+SOC single point with band energies (15 atoms, 60 k-points, with a search for the band edges): 4.5 min on 16 vCPUs (AMD EPYC)."]}}